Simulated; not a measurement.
{"formula": "Cd(HF)(AsF6)2", "space_group": "P2_1/c", "property": "spin–orbit splittings at the band edges", "method": {"name": "r²SCAN with spin–orbit coupling", "program": "dft", "known_error": "In our tests on 11 semiconductors with no atom heavier than tellurium, r²SCAN's split-off energies were typically 5% under the measured ones (in Carrier and Wei, arXiv:cond-mat/0403409), while its gaps are usually too narrow, and its spin splittings have had only one test against measurement (Sakano et al., arXiv:1205.3005)."}, "notes": ["The bands, and so the gap, were made self-consistent with spin–orbit coupling, with no atom moved.", "The crystal has an inversion, which with time reversal keeps every level twofold, so no band's spins are split.", "Coordinates of k are in the reciprocal axes of the conventional cell.", "The remaining notes are on the crystal's structure and ground state.", "The gap of a halide in r²SCAN is typically 25 to 35% too narrow, by our tests."], "structure": {"cell": {"a": 9.411, "b": 9.345, "c": 10.562, "beta": 104.02}, "sites": [["Cd", "4e", 0.2571, 0.1718, 0.0111], ["As", "4e", 0.0036, 0.6252, 0.2986], ["As", "4e", 0.4919, 0.6667, 0.6766], ["H", "4e", 0.1876, 0.036, 0.5941], ["F", "4e", 0.0476, 0.2249, 0.0756], ["F", "4e", 0.0487, 0.5252, 0.176], ["F", "4e", 0.1054, 0.2588, 0.8166], ["F", "4e", 0.1063, 0.5118, 0.4203], ["F", "4e", 0.1485, 0.0214, 0.2054], ["F", "4e", 0.1502, 0.7341, 0.3126], ["F", "4e", 0.2402, 0.0773, 0.5381], ["F", "4e", 0.3452, 0.723, 0.1569], ["F", "4e", 0.3497, 0.0654, 0.8178], ["F", "4e", 0.3896, 0.5407, 0.5676], ["F", "4e", 0.3954, 0.2069, 0.2201], ["F", "4e", 0.4582, 0.5799, 0.807], ["F", "4e", 0.4621, 0.253, 0.9587]], "relaxed_in": "r²SCAN", "starting_structure": "a measured one from the Crystallography Open Database"}, "values": {"r²SCAN_gap_without_the_coupling_eV": 5.43, "r²SCAN_gap_with_the_coupling_eV": 5.43, "valence_top_at": "near k = (0.33, 0, −0.33)", "conduction_bottom_at": "Γ", "valence_spin_splitting_meV": 0, "valence_spin_splitting_coefficient_α_eV_Å": 0, "conduction_spin_splitting_meV": 0, "conduction_spin_splitting_coefficient_α_eV_Å": 0}, "ground_state": {"method": "r²SCAN", "program": "dft", "energy_above_hull_meV_per_atom": 0, "magnetic_order": "none"}, "notes_on_the_results": {"notes": ["Without the coupling, neither edge is a threefold level that lies clear of the other bands, so no split-off energy is given."]}, "run_times": {"this_property": ["r²SCAN+SOC single point with band energies (68 atoms, 12 k-points, with a search for the band edges over many further k-points): 1.8 min on 16 vCPUs (Intel Xeon)."]}}